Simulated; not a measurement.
{"formula": "SrCaPdGa", "space_group": "Amm2", "property": "electric field gradients and quadrupole couplings", "method": {"name": "r²SCAN", "program": "our DFT code", "known_error": "In our tests on 74 crystals, 83 quadrupole couplings of various elements lay typically 10% from the measured ones, and within 25% four times in five, though small ones can be far off."}, "notes": ["The gradients are for atoms at rest. Vzz is the tensor's principal value of largest size. A coupling is the size of eQVzz/h, for the isotope's tabulated quadrupole moment Q (Stone, IAEA, INDC(NDS)-0833, 2021).", "The gradient at Pd is what is left of large parts that cancel. In our repeats of gradients over 0.3 × 10²¹ V/m² that passed our other checks, our DFT code's and VASP's sizes differed by over a quarter at 3 of 36 sites of Pd and 12 of 55 of Pt."], "caution": "Some of these results are doubtful; see the notes after them.", "values": {"sites": {"Sr": {"Vzz_1e21_V_per_m2": 3.1, "asymmetry": 0.91, "isotope": "87Sr", "quadrupole_coupling_size_MHz": 22.8, "highest_NQR_line_MHz": 3.54}, "Ca": {"Vzz_1e21_V_per_m2": 1.5, "asymmetry": 0.83, "isotope": "43Ca", "quadrupole_coupling_size_MHz": 1.48, "highest_NQR_line_MHz": 0.294}, "Pd": {"Vzz_1e21_V_per_m2": 7.93, "asymmetry": 0.84, "isotope": "105Pd", "quadrupole_coupling_size_MHz": 127, "highest_NQR_line_MHz": 34.4}, "Ga": {"Vzz_1e21_V_per_m2": 5.64, "asymmetry": 0.34, "Vzz_axis": "along b", "isotope": "69Ga", "quadrupole_coupling_size_MHz": 23.3, "highest_NQR_line_MHz": 11.9}}}, "structure": {"cell": {"a": 4.397, "b": 4.407, "c": 11.43}, "sites": [["Sr", "2a", 0, 0, 0], ["Ca", "2b", 0.5, 0, 0.2813], ["Pd", "2b", 0.5, 0, 0.5992], ["Ga", "2a", 0, 0, 0.7081]], "relaxed_in": "r²SCAN", "starting_structure": "a calculated one from the Alexandria database"}, "ground_state": {"method": "r²SCAN", "program": "our DFT code", "energy_above_hull_meV_per_atom": 46, "magnetic_order": "none"}, "notes_on_the_results": {"notes": ["By Löwdin's projections, Ga's p orbital along the axis of Vzz holds 0.80 electrons, and the two across it 0.87 each on average. These counts move charge from anions to cations, so they compare only between sites with like neighbours, and to about 0.03 electron. In our tests an imbalance of under 0.2 electron followed the gradient poorly.", "At Sr, Ca and Pd, a coarser mesh of k-points may change the gradient by up to a quarter, or by 0.04 × 10²¹ V/m² where it is small.", "Where the asymmetry is near 1, Vzz's sign and axis say little."]}, "run_times": {"this_property": ["Our DFT code, r²SCAN single point with electric field gradients, 2 runs (4 atoms): 21 s (3,528 k-points) and 47 s (9,600 k-points) on 16 vCPUs (AMD EPYC).", "Our DFT code, r²SCAN single point (4 atoms, 1,944 k-points): 63 s on 4 vCPUs (AMD EPYC).", "Together these used 22 vCPU-minutes."]}}